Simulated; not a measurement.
{"formula": "La2CoGa10", "space_group": "I4/mmm", "property": "electric field gradients and quadrupole couplings", "method": {"name": "r²SCAN", "program": "dft", "known_error": "In our tests on 74 crystals, 83 quadrupole couplings of various elements lay typically 10% from the measured ones, and within 25% four times in five, though small ones can be far off."}, "notes": ["The gradients are for atoms at rest. Vzz is the tensor's principal value of largest size. A coupling is the size of eQVzz/h, for the isotope's tabulated quadrupole moment Q (Stone, IAEA, INDC(NDS)-0833, 2021). A site's number counts its element's sites in the structure's order."], "caution": "Some of these results are doubtful; see the notes after them.", "values": {"sites": {"La": {"Vzz_1e21_V_per_m2": 4.59, "asymmetry": 0.0, "isotope": "139La", "quadrupole_coupling_size_MHz": 22.9, "highest_NQR_line_MHz": 4.9}, "Co": {"Vzz_1e21_V_per_m2": -0.66, "asymmetry": 0.0, "isotope": "59Co", "quadrupole_coupling_size_MHz": 6.74, "highest_NQR_line_MHz": 1.44}, "Ga1": {"Vzz_1e21_V_per_m2": -5.5, "asymmetry": 0.0, "Vzz_axis": "along c", "isotope": "69Ga", "quadrupole_coupling_size_MHz": 22.7, "highest_NQR_line_MHz": 11.4}, "Ga2": {"Vzz_1e21_V_per_m2": -1.24, "asymmetry": 0.0, "Vzz_axis": "along c (towards a neighbouring Ga)", "isotope": "69Ga", "quadrupole_coupling_size_MHz": 5.14, "highest_NQR_line_MHz": 2.57}, "Ga3": {"Vzz_1e21_V_per_m2": 0.53, "asymmetry": 0.0, "Vzz_axis": "along c (towards a neighbouring Ga)", "isotope": "69Ga", "quadrupole_coupling_size_MHz": 2.19, "highest_NQR_line_MHz": 1.1}, "Ga4": {"Vzz_1e21_V_per_m2": 9.81, "asymmetry": 0.16, "Vzz_axis": "at right angles to c", "isotope": "69Ga", "quadrupole_coupling_size_MHz": 40.6, "highest_NQR_line_MHz": 20.4}}}, "structure": {"cell": {"a": 4.297, "c": 26.549}, "sites": [["La", "4e", 0, 0, 0.1413], ["Co", "2a", 0, 0, 0], ["Ga", "4d", 0, 0.5, 0.25], ["Ga", "4e", 0, 0, 0.304], ["Ga", "4e", 0, 0, 0.3961], ["Ga", "8g", 0, 0.5, 0.0472]], "relaxed_in": "r²SCAN", "starting_structure": "a guess, made by putting other elements into another crystal's structure, and relaxing or resizing it with learned potentials"}, "ground_state": {"method": "r²SCAN", "program": "dft", "energy_above_hull_meV_per_atom": 0, "magnetic_order": "none"}, "notes_on_the_results": {"notes": ["At Ga3, a coarser mesh of k-points changes the gradient by 20%.", "By Löwdin's projections, Ga1's p orbital along the axis of Vzz holds 0.77 electrons, and the two across it 0.63 each on average; Ga2's p orbital along the axis of Vzz holds 0.75 electrons, and the two across it 0.76 each on average; Ga4's p orbital along the axis of Vzz holds 0.56 electrons, and the two across it 0.77 each on average. These counts move charge from anions to cations, so they compare only between sites with like neighbours, and to about 0.03 electron. In our tests such counts followed large changes of a gradient, but not always those of about 10%.", "At La and Co, a coarser mesh of k-points may change the gradient by up to a quarter, or by 0.04 × 10²¹ V/m² where it is small."]}, "run_times": {"this_property": ["r²SCAN single point with electric field gradients (13 atoms, 1,125 k-points): 20 s on 16 vCPUs (AMD EPYC).", "r²SCAN single point with electric field gradients (13 atoms, 400 k-points): 34 s on 4 vCPUs (AMD EPYC).", "r²SCAN single point (13 atoms, 400 k-points): 45 s on 4 vCPUs (AMD EPYC).", "Together these used 11 vCPU-minutes."]}}